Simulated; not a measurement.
{"material": "Ni(001) on Li₃PO₄(110) (lithiophosphate structure)", "family": "metal films on oxides and halides", "design": {"metal": "Ni(001)", "substrate": "Li3PO4(110)"}, "interface": "Ni(001) on Li₃PO₄(110) (lithiophosphate structure)", "metal_structure": "fcc", "model": "A clean film on a clean face, at 0 K. It is strained to a common cell with at least six of its atoms to a layer, and never to a smaller one or a multiple of that, even where the two lattices match, so it usually meets the face at many different sites. The work of adhesion is the work to part them, or twice the metal's surface energy if that is less. The contact angle follows from it by the Young–Dupré equation.", "method": "r²SCAN+rVV10 with PAW at 450 eV, in the DFT code. The learned potential PET-MAD searched for the face's reconstruction and the film's placing, and DFT relaxed the lowest that it found, with the ceramic's lower half held and the film's outer layers rigid. There is no dipole correction. Each material's crystal and surface energy, and an insulator's band edges, were calculated once beforehand, and aren't among this design's timed runs.", "check_against_measurements": {"summary": "The work of adhesion was compared with published wetting, mostly read at second hand (Harding 1970, Ogino 1973, Li 1992, Gladkikh 2015, and others). Nearly all is of liquid drops, whose works were divided by 0.78, the median ratio of the liquids' measured tensions to the calculated surface energies. On 46 pairs, changes were 0.73 J/m² off, against 0.84 for predicting none, but changes of substrate alone were no better than predicting none, and Fe, Co and Ni on silica came out about 1 J/m² too low. So the least change is supported only for a change of metal. A single contact angle, fitted to all pairs, does better, at 0.60. Pairs that reacted in the laboratory were left out, though some are allowed here, such as Ti on MgO. The angle was not scored, and the height and the barrier are unchecked. Three pairs that were found later, on Y₂O₃ and BaTiO₃, were missed by 0.4 to 0.6 J/m², and leave those figures nearly as they are. Only 16 of the listed crystals were compared, so the rest are unchecked, as are films of Sb, Bi and compounds.", "properties": {"work of adhesion": {"bar": "missed, with an error in a change of 0.73 J/m² where at most 0.45 was allowed, and 73% of signs right where 80% were needed", "least_change_taken_as_resolved": "0.8 J/m²"}}, "failed": {"a work of adhesion's change between two substrates": "an error in a change of 0.68 J/m², against a bar of 0.45 and 0.60 for predicting no change"}}, "warnings": ["The pair was screened for reactions by a potential with no spin, which can miss this metal's."], "work_of_adhesion_J_per_m2": 0.67, "work_to_part_J_per_m2": 0.67, "work_to_part_before_sides_relax_J_per_m2": 0.99, "work_to_part_by_PET_MAD_J_per_m2": 0.34, "given_back_as_sides_relax_J_per_m2": {"film": 0.21, "ceramic": 0.1}, "contact_angle_degrees": 140, "metal_surface_energy_J_per_m2": 2.91, "ceramic_surface_energy_mean_of_both_faces_J_per_m2": 0.68, "first_layer_above_highest_ceramic_atom_angstrom": 2.0, "first_layer_to_nearest_ceramic_atom": {"Ni–Li": {"least_angstrom": 2.44, "mean_angstrom": 2.77, "film_atoms": 13, "film_atoms_near_the_least": 6, "near_means_within_angstrom": 0.35}, "Ni–O": {"least_angstrom": 2.02, "mean_angstrom": 2.88, "film_atoms": 13, "film_atoms_near_the_least": 4, "near_means_within_angstrom": 0.35}, "Ni–P": {"least_angstrom": 3.24, "mean_angstrom": 3.84, "film_atoms": 13, "film_atoms_near_the_least": 6, "near_means_within_angstrom": 0.35}}, "in_the_top_angstrom_of_a_cell_of_the_bare_face": "3 Li and 3 O", "area_angstrom2": 76.8, "film_principal_strains": [0.0473, -0.0609], "angle_as_laid_between_film_shortest_in_plane_bond_and_face_shortest_repeat_degrees": 15.4, "k_mesh": [3, 3, 1], "electron_barrier_with_HSE06_edges_eV": 4.21, "ceramic_HSE06_gap_on_its_mesh_eV": 8.09, "barrier_range_over_the_middle_atoms_eV": 0.33, "barrier_definition": "The bulk's HSE06 conduction edge, lined up on the electrostatic potential at the slab's middle atoms, less the slab's r²SCAN+rVV10 Fermi level. The range is the span of those atoms' line-ups. That span is between single sites of a thin, relaxed slab, and isn't the mean's error. In 173 test designs the innermost atoms alone moved the mean by at most about 0.25 eV.", "bulk_HSE06_and_r2SCAN_edges_seconds_on_16_CPUs": 37, "crystals": ["Li₃PO₄ is indexed in Pmn21, with a = 6.056 Å, b = 5.193 Å, c = 4.814 Å, as DFT relaxed it. It started from the Crystallography Open Database's entry 9012500, which PET-MAD relaxed first."], "structure_relaxed_by_PET_MAD": {"cell_angstrom": [[-7.978, 0.0, 0.0], [0.0, -9.628, 0.0], [0.0, 0.0, 29.001]], "elements": ["Li", "Li", "O", "O", "Li", "Li", "O", "O", "Li", "Li", "O", "O", "P", "P", "O", "O", "O", "O", "P", "P", "O", "O", "Li", "Li", "O", "O", "Li", "Li", "O", "O", "Li", "Li", "Li", "Li", "O", "O", "Li", "Li", "O", "O", "Li", "Li", "O", "O", "P", "P", "O", "O", "O", "O", "P", "P", "O", "O", "Li", "Li", "O", "O", "Li", "Li", "O", "O", "Li", "Li", "Li", "Li", "O", "O", "Li", "Li", "O", "O", "Li", "Li", "O", "O", "P", "P", "O", "O", "O", "O", "P", "P", "O", "O", "Li", "Li", "O", "O", "Li", "Li", "O", "O", "Li", "Li", "Ni", "Ni", "Ni", "Ni", "Ni", "Ni", "Ni", "Ni", "Ni", "Ni", "Ni", "Ni", "Ni", "Ni", "Ni", "Ni", "Ni", "Ni", "Ni", "Ni", "Ni", "Ni", "Ni", "Ni", "Ni", "Ni", "Ni", "Ni", "Ni", "Ni", "Ni", "Ni", "Ni", "Ni", "Ni", "Ni", "Ni", "Ni", "Ni", "Ni", "Ni", "Ni", "Ni", "Ni", "Ni", "Ni", "Ni", "Ni", "Ni", "Ni", "Ni", "Ni"], "positions_angstrom": [[-0.429, -2.452, 5.5], [-0.429, -7.266, 5.5], [-0.697, -4.318, 5.542], [-0.697, -9.132, 5.542], [-6.888, -0.051, 5.764], [-6.888, -4.865, 5.764], [-6.638, -1.911, 5.896], [-6.638, -6.725, 5.896], [-3.347, -2.441, 6.387], [-3.347, -7.255, 6.387], [-3.081, -4.286, 6.429], [-3.081, -9.1, 6.429], [-1.663, -0.01, 6.629], [-1.663, -4.824, 6.629], [-1.699, -1.566, 6.589], [-1.699, -6.38, 6.589], [-6.134, -3.981, 7.226], [-6.134, -8.795, 7.226], [-6.155, -2.438, 7.259], [-6.155, -7.252, 7.259], [-4.726, -1.925, 7.559], [-4.726, -6.739, 7.559], [-4.468, -9.62, 7.633], [-4.468, -4.806, 7.633], [-1.143, -4.382, 8.03], [-1.143, -9.196, 8.03], [-1.027, -2.399, 8.252], [-1.027, -7.213, 8.252], [-7.118, -1.965, 8.376], [-7.118, -6.779, 8.376], [-7.283, -9.622, 8.583], [-7.283, -4.808, 8.583], [-3.927, -2.409, 9.32], [-3.927, -7.223, 9.32], [-4.097, -4.366, 9.508], [-4.097, -9.18, 9.508], [-2.206, -0.006, 9.596], [-2.206, -4.82, 9.596], [-2.061, -1.944, 9.834], [-2.061, -6.758, 9.834], [-6.733, -2.415, 10.225], [-6.733, -7.229, 10.225], [-6.485, -4.346, 10.342], [-6.485, -9.16, 10.342], [-5.052, -0.046, 10.616], [-5.052, -4.86, 10.616], [-5.071, -1.589, 10.638], [-5.071, -6.403, 10.638], [-1.567, -3.995, 11.207], [-1.549, -8.811, 11.2], [-1.582, -2.453, 11.214], [-1.575, -7.269, 11.209], [-0.146, -1.946, 11.495], [-0.143, -6.748, 11.491], [-7.87, -0.022, 11.591], [-7.875, -4.814, 11.61], [-4.569, -4.35, 11.998], [-4.564, -9.163, 11.997], [-4.415, -2.413, 12.211], [-4.408, -7.23, 12.206], [-2.531, -1.952, 12.33], [-2.528, -6.785, 12.326], [-2.7, 0.007, 12.539], [-2.717, -4.829, 12.53], [-7.343, -2.403, 13.233], [-7.323, -7.246, 13.205], [-7.494, -4.351, 13.526], [-7.476, -9.204, 13.461], [-5.574, -9.627, 13.549], [-5.598, -4.816, 13.531], [-5.518, -1.954, 13.762], [-5.506, -6.773, 13.78], [-2.173, -2.398, 14.199], [-2.119, -7.244, 14.183], [-1.914, -4.343, 14.316], [-1.852, -9.143, 14.382], [-0.431, -0.063, 14.586], [-0.502, -4.886, 14.584], [-0.49, -1.596, 14.612], [-0.478, -6.421, 14.565], [-4.93, -3.97, 15.146], [-4.834, -8.76, 15.159], [-4.984, -2.429, 15.133], [-4.876, -7.218, 15.121], [-3.594, -1.856, 15.378], [-3.489, -6.634, 15.295], [-3.205, -0.021, 15.666], [-3.251, -4.791, 15.625], [-8.008, -4.423, 16.003], [-7.787, -9.163, 15.926], [-7.83, -2.512, 16.096], [-7.69, -7.256, 16.045], [-6.007, -1.936, 16.21], [-5.814, -6.699, 16.268], [-5.976, -0.025, 16.332], [-6.18, -4.853, 16.202], [-7.725, -7.08, 18.473], [-5.298, -6.344, 18.181], [-2.82, -5.612, 18.345], [-8.378, -4.798, 18.08], [-7.935, -9.392, 17.908], [-4.442, -8.539, 18.341], [-2.073, -7.818, 18.312], [-6.543, -11.45, 18.185], [-4.217, -10.837, 18.362], [-10.052, -10.129, 18.219], [-5.849, -4.052, 18.467], [-3.4, -12.997, 18.372], [-9.001, -12.169, 18.383], [-9.26, -6.301, 20.031], [-6.823, -5.559, 20.005], [-4.35, -4.851, 20.027], [-1.864, -4.103, 20.003], [-8.656, -8.556, 20.059], [-6.138, -7.789, 19.996], [-3.73, -7.049, 20.016], [-8.029, -10.731, 19.956], [-5.673, -9.997, 19.972], [-3.148, -9.281, 20.089], [-7.458, -12.965, 20.005], [-5.0, -12.224, 20.074], [-2.558, -11.517, 20.071], [-7.74, -7.051, 21.768], [-5.285, -6.311, 21.768], [-2.83, -5.57, 21.768], [-8.353, -4.83, 21.768], [-7.126, -9.273, 21.768], [-4.671, -8.533, 21.768], [-2.216, -7.792, 21.768], [-6.512, -11.495, 21.768], [-4.058, -10.754, 21.768], [-9.581, -10.014, 21.768], [-5.899, -4.089, 21.768], [-3.444, -12.976, 21.768], [-8.967, -12.236, 21.768], [-9.274, -6.311, 23.501], [-6.819, -5.57, 23.501], [-4.364, -4.83, 23.501], [-1.91, -4.089, 23.501], [-8.66, -8.533, 23.501], [-6.206, -7.792, 23.501], [-3.751, -7.051, 23.501], [-8.047, -10.754, 23.501], [-5.592, -10.014, 23.501], [-3.137, -9.273, 23.501], [-7.433, -12.976, 23.501], [-4.978, -12.236, 23.501], [-2.523, -11.495, 23.501]]}, "structure_relaxed_by_DFT": {"cell_angstrom": [[-7.978, 0.0, 0.0], [0.0, -9.628, 0.0], [0.0, 0.0, 29.001]], "elements": ["Li", "Li", "O", "O", "Li", "Li", "O", "O", "Li", "Li", "O", "O", "P", "P", "O", "O", "O", "O", "P", "P", "O", "O", "Li", "Li", "O", "O", "Li", "Li", "O", "O", "Li", "Li", "Li", "Li", "O", "O", "Li", "Li", "O", "O", "Li", "Li", "O", "O", "P", "P", "O", "O", "O", "O", "P", "P", "O", "O", "Li", "Li", "O", "O", "Li", "Li", "O", "O", "Li", "Li", "Li", "Li", "O", "O", "Li", "Li", "O", "O", "Li", "Li", "O", "O", "P", "P", "O", "O", "O", "O", "P", "P", "O", "O", "Li", "Li", "O", "O", "Li", "Li", "O", "O", "Li", "Li", "Ni", "Ni", "Ni", "Ni", "Ni", "Ni", "Ni", "Ni", "Ni", "Ni", "Ni", "Ni", "Ni", "Ni", "Ni", "Ni", "Ni", "Ni", "Ni", "Ni", "Ni", "Ni", "Ni", "Ni", "Ni", "Ni", "Ni", "Ni", "Ni", "Ni", "Ni", "Ni", "Ni", "Ni", "Ni", "Ni", "Ni", "Ni", "Ni", "Ni", "Ni", "Ni", "Ni", "Ni", "Ni", "Ni", "Ni", "Ni", "Ni", "Ni", "Ni", "Ni"], "positions_angstrom": [[-0.429, -2.452, 5.5], [-0.429, -7.266, 5.5], [-0.697, -4.318, 5.542], [-0.697, -9.132, 5.542], [-6.888, -0.051, 5.764], [-6.888, -4.865, 5.764], [-6.638, -1.911, 5.896], [-6.638, -6.725, 5.896], [-3.347, -2.441, 6.387], [-3.347, -7.255, 6.387], [-3.081, -4.286, 6.429], [-3.081, -9.1, 6.429], [-1.663, -0.01, 6.629], [-1.663, -4.824, 6.629], [-1.699, -1.566, 6.589], [-1.699, -6.38, 6.589], [-6.134, -3.981, 7.226], [-6.134, -8.795, 7.226], [-6.155, -2.438, 7.259], [-6.155, -7.252, 7.259], [-4.726, -1.925, 7.559], [-4.726, -6.739, 7.559], [-4.468, -9.62, 7.633], [-4.468, -4.806, 7.633], [-1.143, -4.382, 8.03], [-1.143, -9.196, 8.03], [-1.027, -2.399, 8.252], [-1.027, -7.213, 8.252], [-7.118, -1.965, 8.376], [-7.118, -6.779, 8.376], [-7.283, -9.622, 8.583], [-7.283, -4.808, 8.583], [-3.927, -2.409, 9.32], [-3.927, -7.223, 9.32], [-4.097, -4.366, 9.508], [-4.097, -9.18, 9.508], [-2.206, -0.006, 9.596], [-2.206, -4.82, 9.596], [-2.061, -1.944, 9.834], [-2.061, -6.758, 9.834], [-6.733, -2.415, 10.225], [-6.733, -7.229, 10.225], [-6.485, -4.346, 10.342], [-6.485, -9.16, 10.342], [-5.052, -0.046, 10.616], [-5.052, -4.86, 10.616], [-5.071, -1.589, 10.638], [-5.071, -6.403, 10.638], [-1.566, -3.998, 11.204], [-1.551, -8.813, 11.198], [-1.58, -2.455, 11.212], [-1.573, -7.27, 11.208], [-0.144, -1.947, 11.487], [-0.142, -6.749, 11.485], [-7.871, -0.023, 11.587], [-7.876, -4.816, 11.608], [-4.564, -4.347, 11.994], [-4.558, -9.16, 11.992], [-4.41, -2.412, 12.208], [-4.404, -7.231, 12.202], [-2.527, -1.952, 12.328], [-2.526, -6.781, 12.322], [-2.697, 0.003, 12.55], [-2.717, -4.827, 12.539], [-7.335, -2.409, 13.223], [-7.313, -7.247, 13.202], [-7.489, -4.354, 13.499], [-7.468, -9.204, 13.434], [-5.569, -9.625, 13.541], [-5.596, -4.818, 13.522], [-5.513, -1.95, 13.733], [-5.498, -6.773, 13.75], [-2.167, -2.397, 14.205], [-2.118, -7.239, 14.175], [-1.904, -4.339, 14.305], [-1.841, -9.14, 14.364], [-0.418, -0.058, 14.568], [-0.491, -4.884, 14.569], [-0.478, -1.593, 14.594], [-0.471, -6.421, 14.551], [-4.919, -3.968, 15.113], [-4.819, -8.761, 15.131], [-4.98, -2.425, 15.107], [-4.874, -7.216, 15.096], [-3.592, -1.849, 15.351], [-3.489, -6.624, 15.273], [-3.187, -0.016, 15.664], [-3.25, -4.783, 15.616], [-7.979, -4.412, 15.975], [-7.772, -9.152, 15.898], [-7.839, -2.501, 16.086], [-7.715, -7.249, 16.048], [-6.004, -1.937, 16.182], [-5.825, -6.71, 16.232], [-5.966, -0.029, 16.297], [-6.152, -4.848, 16.189], [-7.717, -7.102, 18.497], [-5.318, -6.351, 18.185], [-2.818, -5.595, 18.367], [-8.346, -4.806, 18.055], [-7.948, -9.414, 17.892], [-4.412, -8.544, 18.351], [-2.062, -7.798, 18.344], [-6.569, -11.46, 18.207], [-4.241, -10.845, 18.371], [-10.072, -10.107, 18.256], [-5.853, -4.064, 18.479], [-3.407, -12.993, 18.392], [-8.998, -12.157, 18.412], [-9.249, -6.288, 20.05], [-6.821, -5.56, 20.032], [-4.35, -4.845, 20.044], [-1.856, -4.09, 20.024], [-8.636, -8.548, 20.078], [-6.12, -7.783, 20.025], [-3.725, -7.04, 20.044], [-8.049, -10.731, 20.006], [-5.683, -9.998, 19.986], [-3.159, -9.271, 20.128], [-7.444, -12.963, 20.028], [-5.004, -12.227, 20.089], [-2.574, -11.516, 20.095], [-7.74, -7.048, 21.821], [-5.286, -6.308, 21.821], [-2.831, -5.567, 21.821], [-8.354, -4.826, 21.821], [-7.127, -9.27, 21.821], [-4.672, -8.53, 21.821], [-2.217, -7.789, 21.821], [-6.513, -11.492, 21.821], [-4.058, -10.752, 21.821], [-9.582, -10.011, 21.821], [-5.899, -4.086, 21.821], [-3.444, -12.973, 21.821], [-8.968, -12.233, 21.821], [-9.275, -6.308, 23.554], [-6.82, -5.567, 23.554], [-4.365, -4.826, 23.554], [-1.91, -4.086, 23.554], [-8.661, -8.53, 23.554], [-6.206, -7.789, 23.554], [-3.751, -7.048, 23.554], [-8.047, -10.752, 23.554], [-5.592, -10.011, 23.554], [-3.138, -9.27, 23.554], [-7.434, -12.973, 23.554], [-4.979, -12.233, 23.554], [-2.524, -11.492, 23.554]]}, "run_times": ["search of a film's placings with PET-MAD (148 atoms): 145 s on 16 vCPUs (AMD EPYC).", "r²SCAN+rVV10 relaxation of a slab (148 atoms): 445 s on 60 vCPUs (Intel Xeon).", "r²SCAN+rVV10 relaxation of a slab, 4 runs (52 to 96 atoms): 51 to 1,888 s each on 16 vCPUs (AMD EPYC, Intel Xeon).", "r²SCAN+rVV10 levels of a slab (148 atoms): 130 s on 60 vCPUs (AMD EPYC)."]}